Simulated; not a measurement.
{"formula": "C3H2AgN3O2", "space_group": "P2_1/c", "property": "spin–orbit splittings at the band edges", "method": {"name": "r²SCAN with spin–orbit coupling", "program": "dft", "known_error": "In our tests on 11 semiconductors with no atom heavier than tellurium, r²SCAN's split-off energies were typically 5% under the measured ones (in Carrier and Wei, arXiv:cond-mat/0403409), while its gaps are usually too narrow, and its spin splittings have had only one test against measurement (Sakano et al., arXiv:1205.3005)."}, "notes": ["The bands, and so the gap, were made self-consistent with spin–orbit coupling, with no atom moved.", "The crystal has an inversion, which with time reversal keeps every level twofold, so no band's spins are split.", "Coordinates of k are in the reciprocal axes of the conventional cell.", "The remaining notes are on the crystal's structure and ground state.", "r²SCAN+rVV10 puts Cu's and Ag's filled d levels too high, so such a compound's gap is typically 0.6 to 1.1 eV too narrow, and can close."], "structure": {"cell": {"a": 11.716, "b": 6.767, "c": 6.141, "beta": 95.77}, "sites": [["Ag", "4e", 0.0307, 0.2347, 0.401], ["C", "4e", 0.2172, 0.5677, 0.6811], ["C", "4e", 0.2402, 0.7172, 0.1876], ["C", "4e", 0.3521, 0.6375, 0.2141], ["O", "4e", 0.1155, 0.5085, 0.6539], ["O", "4e", 0.1661, 0.0889, 0.6735], ["N", "4e", 0.1497, 0.5997, 0.1676], ["N", "4e", 0.3054, 0.0557, 0.2049], ["N", "4e", 0.4423, 0.5659, 0.2356], ["H", "4e", 0.2875, 0.203, 0.1998], ["H", "4e", 0.3892, 0.0135, 0.2257]], "relaxed_in": "r²SCAN+rVV10", "starting_structure": "a measured one from the Crystallography Open Database"}, "values": {"r²SCAN_gap_without_the_coupling_eV": 1.53, "r²SCAN_gap_with_the_coupling_eV": 1.52, "valence_top_at": "near k = (0.17, 0, −0.25)", "conduction_bottom_at": "Γ", "valence_spin_splitting_meV": 0, "valence_spin_splitting_coefficient_α_eV_Å": 0, "conduction_spin_splitting_meV": 0, "conduction_spin_splitting_coefficient_α_eV_Å": 0}, "ground_state": {"method": "r²SCAN+rVV10", "program": "dft", "energy_above_hull_meV_per_atom": 408, "magnetic_order": "none"}, "notes_on_the_results": {"notes": ["Without the coupling, neither edge is a threefold level that lies clear of the other bands, so no split-off energy is given."]}, "run_times": {"this_property": ["r²SCAN single point, 2 runs (44 atoms): 10 s (24 k-points) and 15 s (90 k-points) on 16 vCPUs (AMD EPYC).", "r²SCAN single point with band energies, 3 runs (44 atoms, 24 k-points): from 9 s (bands at 16 k-points) to 24 s (bands at 75 k-points) on 16 vCPUs (AMD EPYC), summing to 43 s.", "r²SCAN+SOC single point with band energies (44 atoms, 24 k-points, with a search for the band edges over many further k-points): 22 s on 16 vCPUs (AMD EPYC).", "Together these used 24 vCPU-minutes."]}}